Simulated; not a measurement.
{"formula": "CaLaAsTe", "space_group": "R3m", "property": "band gap under pressure", "method": {"name": "r²SCAN+rVV10, from cells of slightly less and more volume with the shape and atoms relaxed, at 0 K", "program": "dft", "known_error": "In our tests of r²SCAN on nine mostly stiff crystals without moments, the gap's dE/d ln V was on average 1.0 eV from the measured one and its dE/dP 7 meV per GPa, though a soft crystal's error per GPa can be many times that."}, "notes": ["The slopes leave out spin–orbit coupling, which can change them.", "The remaining notes are on the crystal's structure and ground state.", "Without spin–orbit coupling, a narrow gap in r²SCAN+rVV10 of a compound of Sb, Te, Hg or Tl can be too wide as well as too narrow.", "With spin–orbit coupling a gap in r²SCAN+rVV10 is usually too narrow, so it needn't be nearer the real one than the gap without."], "structure": {"cell": {"a": 4.428, "c": 21.755}, "sites": [["Ca", "3a", 0, 0, 0], ["La", "3a", 0, 0, 0.4823], ["As", "3a", 0, 0, 0.7434], ["Te", "3a", 0, 0, 0.2449]], "relaxed_in": "r²SCAN+rVV10", "starting_structure": "a calculated one from the Alexandria database"}, "values": {"gap_slope_with_pressure_meV_per_GPa": -47.5, "gap_slope_with_log_volume_eV": 2.5, "least_direct_gap_slope_with_log_volume_eV": 2.0, "hydrostatic_bulk_modulus_GPa": 52.6}, "ground_state": {"method": "r²SCAN+rVV10", "program": "dft", "energy_above_hull_meV_per_atom": 53, "band_gap_eV": 1.04, "band_gap_with_spin_orbit_eV": 0.87, "magnetic_order": "none"}, "notes_on_the_results": {"notes": ["With 2% less and more volume (steps of 0.02 in ln V), and the shape and atoms relaxed, the pressure changes by +1.09 and −1.01 GPa, which is a bulk modulus of 52.6 GPa. Each 1% of volume changes a by 0.32% and c by 0.37%.", "The r²SCAN+rVV10 gap changes by −51 meV when squeezed and by +49 meV when stretched, so dE/d ln V is 2.50 eV and dE/dP is −47.5 meV per GPa.", "The least direct gap changes by −41 meV when squeezed and by +39 meV when stretched, so its dE/d ln V is 2.00 eV and its dE/dP is −38.1 meV per GPa."]}, "run_times": {"this_property": ["r²SCAN+rVV10 relaxation in a fixed cell, 5 runs (4 atoms, 338 k-points): from 11 s (1 step) to 23 s (4 steps) on 4 vCPUs (AMD EPYC), summing to 86 s.", "r²SCAN+rVV10 single point with band energies, 3 runs (4 atoms, 108 k-points, bands at 40 k-points): 8 s each on 4 vCPUs (AMD EPYC), summing to 24 s.", "Together these used 7.3 vCPU-minutes."]}}